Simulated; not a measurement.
{"formula": "Sr2SnS3F2", "space_group": "Pnma", "property": "Seebeck coefficient against doping and temperature", "of": {"carriers": "electrons"}, "method": {"name": "Boltzmann equation at a constant relaxation time, on r²SCAN's bands with spin–orbit coupling", "program": "The DFT code and BoltzTraP2 26.3.1", "known_error": "In our only tests with gaps over 1 eV in r²SCAN, on three oxides and TiCoSb, whose gaps reach 2.2 eV, it fell short of all 14 measured coefficients, typically by a third. Our checks add no k-points between the lines that a note describes, so a value can occasionally be off by several times what they show, above all where many bands cross near an edge, as in a supercell."}, "notes": ["Each mass is that of one parabolic band with as many electrons and the same conductivity or Seebeck coefficient.", "While one sign of carrier conducts, the coefficient depends on how the relaxation time changes with energy, and not on its length. The second set of values has scattering in proportion to the density of states, which in doped crystals missed measurements by more, nearly always falling short, and sometimes had the wrong sign.", "The highest power factor is sought among the dopings of 10¹⁷ to 10²¹ per cm³ that give the coefficient the carriers' own sign, and leave the Fermi level within 0.5 eV of the gap.", "Doping only moves the Fermi level in the static crystal's bands, which is crude at 10²¹ per cm³. Phonon drag and polarons are left out, and whether the crystal can be so doped or so heated isn't calculated.", "The remaining notes are on the crystal's structure and ground state.", "The gap in r²SCAN is typically 20 to 30% too narrow, by our tests."], "caution": "Some of these results are doubtful; see the notes after them.", "structure": {"cell": {"a": 5.967, "b": 18.898, "c": 5.975}, "sites": [["Sr", "8d", 0.2469, 0.073, -0.0024], ["Sn", "4c", 0.343, 0.25, 0.5727], ["S", "4c", 0.2511, 0.25, -0.0238], ["S", "8d", 0.2571, 0.6326, -0.0137], ["F", "8d", 0.0008, 0.4997, 0.2525]], "relaxed_in": "r²SCAN", "starting_structure": "a measured one from the Crystallography Open Database"}, "values": {"net_doping_per_cm3": [1e+18, 1e+19, 1e+20, 1e+21], "seebeck_coefficient_microvolt_per_K": {"300 K": [-467, -274, -115, -27], "600 K": [-574, -377, -193, -59], "900 K": [-634, -436, -245, -89]}, "seebeck_coefficient_with_scattering_by_density_of_states_microvolt_per_K": {"300 K": [-403, -210, -52, -11], "600 K": [-500, -304, -124, -19], "900 K": [-562, -365, -176, -31]}, "seebeck_coefficient_by_axis_microvolt_per_K": {"a": {"300 K": [-475, -282, -124, -26], "600 K": [-583, -386, -201, -57], "900 K": [-640, -442, -250, -86]}, "b": {"300 K": [-435, null, null, null], "600 K": [null, null, null, null], "900 K": [null, null, null, null]}, "c": {"300 K": [-474, -281, -124, -29], "600 K": [-585, -388, -204, -65], "900 K": [-646, -448, -256, -97]}}, "conductivity_over_relaxation_time_1e18_per_ohm_m_s": {"300 K": [0.032, 0.31, 2.6, 15], "600 K": [0.024, 0.24, 2.2, 14], "900 K": [0.02, 0.19, 1.8, 13]}, "conductivity_over_relaxation_time_by_axis_1e18_per_ohm_m_s": {"a": {"300 K": [0.041, 0.4, 3.6, 23], "600 K": [0.034, 0.34, 3.2, 21], "900 K": [0.028, 0.28, 2.7, 19]}, "b": {"300 K": [0.018, null, null, null], "600 K": [null, null, null, null], "900 K": [null, null, null, null]}, "c": {"300 K": [0.035, 0.35, 3.1, 21], "600 K": [0.029, 0.29, 2.7, 20], "900 K": [0.025, 0.25, 2.4, 18]}}, "fermi_level_above_the_conduction_band_bottom_eV": {"300 K": [-0.08, -0.01, 0.08, 0.29], "600 K": [-0.22, -0.1, 0.04, 0.28], "900 K": [-0.39, -0.21, -0.02, 0.25]}, "conductivity_mass_in_electron_masses": {"300 K": [0.89, 0.91, 1.1, 1.9], "600 K": [1.2, 1.2, 1.3, 2.0], "900 K": [1.4, 1.5, 1.5, 2.2]}, "seebeck_mass_in_electron_masses": {"300 K": [0.81, 0.82, 0.92, 0.89], "600 K": [0.93, 0.94, 0.98, 1.0], "900 K": [0.99, 0.99, 1.0, 1.0]}, "highest_power_factor_over_relaxation_time_1e10_W_per_m_K2_s": {"300 K": 3.5, "600 K": 8.6, "900 K": 13}, "doping_at_that_power_factor_per_cm3": {"300 K": 8e+19, "600 K": 2e+20, "900 K": 3e+20}, "seebeck_coefficient_at_that_power_factor_microvolt_per_K": {"300 K": -125, "600 K": -154, "900 K": -162}, "gap_of_these_bands_eV": 2.52}, "ground_state": {"method": "r²SCAN", "program": "dft", "energy_above_hull_meV_per_atom": 0, "magnetic_order": "none"}, "notes_on_the_results": {"notes": ["The bands have a gap of 2.52 eV, against a gap of 2.53 eV without spin–orbit coupling.", "The sums count the calculated bands' states within 1.2 eV of the band edges, with BoltzTraP2's limit on the Fermi function's argument (fd._FD_XMAX) set to 60. For the second set, our script finds the mean squared velocity at each energy in bins of 0.005 meV, on up to eight randomly shifted k-meshes.", "BoltzTraP2 interpolated the bands from 207 k-points that symmetry leaves distinct, and misses further points near the edges by about 2 meV. The crystal's lattice planes lie up to 18.9 Å apart, so each k-point near a band edge was put on a line of 16 across the zone, at right angles to those planes. As a check, the sums were repeated with lines of half as many, and with a Fourier series that is smoother from one line to the next, each time with other random shifts. That changes the given tables of Seebeck coefficients and conductivities by 5% or less, with a coefficient's size taken as at least 86 μV/K and at most 500. Any that it changes by over 5%, or doesn't give, is null, as is an axis's coefficient wherever its conductivity is. So is any mass or power factor that rests on one, or itself changes by over 10%, or whose best doping isn't settled.", "The values without an axis are for grains of all orientations side by side. It can conduct under 5% as well along b as it does at best, so the coefficient there is of little use."]}, "run_times": {"this_property": ["r²SCAN+SOC single point with band energies, 2 runs (32 atoms, 16 k-points): 52 s (bands at 24 k-points) and 2.1 min (bands at 39 k-points) on 16 vCPUs.", "r²SCAN+SOC single point with band energies, 2 runs (32 atoms, 16 k-points, bands at 85 k-points): 4.6 to 5.0 min each on 16 vCPUs (Intel Xeon).", "BoltzTraP2, band interpolation and Boltzmann transport, 3 runs (32 atoms, 20 bands): from 11 s (115 irreducible k-points) to 21 s (207 irreducible k-points) on 4 vCPUs (Intel Xeon), summing to 50 s.", "Together these used 3.4 vCPU-hours."]}}